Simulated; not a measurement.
{"formula": "ZnCrSnSe4", "space_group": "Imma", "property": "orbital make-up of the electronic states", "method": {"name": "r²SCAN, with Löwdin's projections of the states", "program": "our DFT code", "known_error": "In our tests on 61 crystals, our DFT code and VASP agreed within 0.05 eV on a centre and 1 point on a share nine times in ten, but another choice of orbitals often changes a share by 10 to 60% of itself, and typically moves a centre by 0.1 eV, or by 0.3 for an early metal's d and 0.7 for a metal's p."}, "notes": ["Our DFT code projects the states on free atoms' orbitals, made orthogonal by Löwdin's method, and our own script averages over energy, so counts and shares are approximate.", "A shell's centre is the mean energy of the middle 80% of its filled states, over all its element's atoms, and its marks are the means around their 10% and 90% points. Its count includes its share of the bonds, so a formally empty shell has one too.", "In our tests against measurement (in arXiv:1505.05245 and arXiv:2007.11150), r²SCAN put the d states of Zn and Cd 1.6 to 3.2 eV too high.", "Energies are from the Fermi level, and states are counted down to −17 eV. A shell may have gaps between its marks, so its centre is a mean and needn't be a level. Weight in a distant band can pull a mark far out, and the centre too.", "Densities of states are of both spins, and are converged to about 5%, except beside narrow peaks and in dips. Those at the Fermi level are averaged over about 0.1 eV, so beside a steep edge they take in its tail.", "The rest of the states lies in shells that aren't named, such as most elements' outer s, or in no orbital, as between the atoms. Most metals' empty p shells aren't projected on, so their neighbours' counts and shares take in part of that weight.", "These states are calculated without spin–orbit coupling, which would split Se 4p and Sn 5p.", "The remaining notes are on the crystal's structure and ground state.", "Without a U, r²SCAN can turn an insulating sulfide or selenide with moments into a metal, as r²SCAN did GaV₄S₈ in our tests, though most such metals had no gap in HSE06 either.", "r²SCAN can give a metal moments that are too large, or that the real one lacks, and can choose the wrong order."], "structure": {"cell": {"a": 7.733, "b": 7.726, "c": 10.929}, "sites": [["Zn", "4e", 0, 0.25, 0.629], ["Cr", "4c", 0.25, 0.25, 0.25], ["Sn", "4a", 0, 0, 0], ["Se", "8h", 0, 0.0235, 0.2516], ["Se", "8i", 0.2464, 0.25, 0.4834]], "relaxed_in": "r²SCAN", "starting_structure": "a calculated one from the Alexandria database"}, "values": {"filled_shells": {"Zn 3d": {"electrons_per_atom": 10.0, "centre_eV": -7.94, "lower_mark_eV": -8.2, "upper_mark_eV": -7.6}, "Cr 3d": {"electrons_per_atom": 4.7, "centre_eV": -2.89, "lower_mark_eV": -5.1, "upper_mark_eV": -1.5}, "Sn 5s": {"electrons_per_atom": 1.5, "centre_eV": -7.41, "lower_mark_eV": -12.5, "upper_mark_eV": -1.0}, "Sn 5p": {"electrons_per_atom": 1.9, "centre_eV": null, "lower_mark_eV": null, "upper_mark_eV": -2.7}, "Se 4p": {"electrons_per_atom": 4.7, "centre_eV": -3.74, "lower_mark_eV": -6.5, "upper_mark_eV": -1.9}}, "states_at_the_fermi_level_per_eV_per_atom": 0.38, "mean_states_per_eV_per_atom_in_ranges_from_the_fermi_level": {"−1.5 to 0 eV": 0.11, "−0.3 to 0 eV": 0.3, "0 to 0.3 eV": 0.42, "0 to 1.5 eV": 0.34}, "shares_at_the_fermi_level_percent": {"Se 4p": 38, "Cr 3d": 34, "Sn 5s": 14, "Sn 5p": 2, "the rest": 11}, "states_at_the_fermi_level_per_eV_per_atom_of_its_element": {"Zn 3d": 0.005, "Cr 3d": 0.9, "Sn 5s": 0.37, "Sn 5p": 0.05, "Se 4p": 0.25}}, "ground_state": {"method": "r²SCAN", "program": "our DFT code", "energy_above_hull_meV_per_atom": 81, "magnetic_order": "ferromagnetic"}, "notes_on_the_results": {"notes": ["Part of Sn 5p lies far down, among the s bands, which pull its lower mark down to −14.2 eV, and can pull its centre too, which comes out at −6.30 eV, so neither is given as a value.", "Within 1.5 eV of the Fermi level the density of states, per eV and atom and averaged over about 0.1 eV, is highest (0.46) at +0.60 eV. It stays above half of that from −0.23 to +1.03 eV. Within 1.5 eV of the Fermi level it is lowest (0.017) at −1.10 eV."]}, "run_times": {"this_property": ["Our DFT code, r²SCAN single point with density of states (14 atoms, 6×6×6 k-mesh, 11×11×11 k-mesh for the density of states, spin-polarised): 2.1 min on 16 vCPUs (AMD EPYC)."]}}